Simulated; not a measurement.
{"formula": "EuRhSi3", "space_group": "I4mm", "property": "magnetic moments under pressure", "method": {"name": "r²SCAN, from cells of slightly less and more volume with the shape and atoms relaxed, at 0 K", "program": "dft", "known_error": "In our tests of r²SCAN on three strongly magnetic metals, the net moment's fall with pressure was within 12% of the measured one in two of them, but three times too small in YFe₂, and in 29 crystals whose d ln m/d ln V was 1 or more, another meta-GGA found no magnetic order in half, and typically differed by a factor of two in the rest."}, "notes": ["The remaining notes are on the crystal's structure and ground state.", "r²SCAN puts Eu's filled 4f levels too high, which narrows the gap of a compound of divalent Eu or closes it, and its volume can be 5% too small. It also binds trivalent Eu too weakly, by about 0.6 eV for each Eu atom beyond its usual error, in our test against measurement.", "r²SCAN can choose the wrong magnetic order in a metal."], "structure": {"cell": {"a": 4.2, "c": 9.883}, "sites": [["Eu", "2a", 0, 0, 0], ["Rh", "2a", 0, 0, 0.347], ["Si", "2a", 0, 0, 0.5869], ["Si", "4b", 0, 0.5, 0.2382]], "relaxed_in": "r²SCAN", "starting_structure": "a calculated one from the Materials Project"}, "values": {"log_moment_slope_with_log_volume": 0.02, "hydrostatic_bulk_modulus_GPa": 113}, "ground_state": {"method": "r²SCAN", "program": "dft", "energy_above_hull_meV_per_atom": 0, "magnetic_order": "antiferromagnetic"}, "notes_on_the_results": {"notes": ["With 2% less and more volume (steps of 0.02 in ln V), and the shape and atoms relaxed, in the same magnetic order, the pressure changes by +2.37 and −2.16 GPa, which is a bulk modulus of 113 GPa. Each 1% of volume changes a by 0.37% and c by 0.25%.", "The integral of the spin density's size, which is 1.40 μB per atom, changes by −0.04% when squeezed and by +0.04% when stretched, so d ln m/d ln V is 0.02."]}, "run_times": {"this_property": ["r²SCAN relaxation in a fixed cell, 5 runs (10 atoms, 486 k-points, spin-polarised): from 18 s (2 steps) to 24 s (3 steps) on 16 vCPUs (AMD EPYC), summing to 1.7 min."]}}